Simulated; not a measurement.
{"formula": "Ta3Nb13", "space_group": "Amm2", "property": "optical response and colour of a metal", "method": {"name": "r²SCAN", "program": "dft", "known_error": "In our tests on 21 metals, its reflectance near 633 nm missed the measured one by 4 percentage points in the median, but by 19 to 28 in copper, TiN and AuAl₂, and in an earlier test by 38 in VN."}, "notes": ["The spectrum is that of independent particles, without local fields or spin–orbit coupling. The free electrons' damping isn't calculated, but taken as 0.1 eV. The transitions between bands are smeared by 0.1 eV, and their lifetimes, which would smooth peaks and dips, are left out.", "A reflectance is a flat surface's at normal incidence, and the colour is that of its mirror reflection in daylight. They and ε are means over polarisations. The film is free-standing and has that mean ε, and the sunlight is AM1.5G. The sphere is far smaller than the wavelength, and a value for a range is a mean over photon energy. The dip is the lowest clear local minimum from 390 to 750 nm, and its place is only rough.", "The lowest plasmon is taken as the first energy at which ε₁ rises through zero with an ε₂ under 2, or under 5 if that zero is sharp. The strongest peak of energy loss can lie far higher. Over 8 eV ε₁ often grazes zero, so the plasmon can be many eV wide, and another zero could have counted. Its energy hasn't been tested against measurement."], "values": {"unscreened_plasma_energy_of_free_electrons_eV": 7.99, "polarisation_of_plasmon_and_onset": "none, as they are those of the mean ε", "lowest_plasmon_eV": 10.31, "interband_onset_eV": null, "reflectance_percent": {"450 nm": 54, "550 nm": 51, "633 nm": 52, "650 nm": 53}, "permittivity_at_633_nm": {"ε1": -1.8, "ε2": 15}, "dip_in_reflectance": {"wavelength_nm": 590, "reflectance_percent": 50}, "interband_ε2": {"0.5 eV": 22, "0.75 eV": 8.2, "1 eV": 8.0, "1.25 eV": 11, "1.5 eV": 12, "2 eV": 15, "3 eV": 19, "5 eV": 23}, "plasmonic_quality_−ε1/ε2_at_633_nm": 0.12, "colour_CIELAB": {"L*": 77, "a*": 2, "b*": -3, "C*": 4}, "sunlight_absorbed_by_an_opaque_piece_percent": 31, "daylight_through_a_10_nm_film_percent": 25, "width_of_hyperbolic_range_eV": 0.0, "absorption_of_a_small_sphere_in_water_um2_per_um3": {"400 to 700 nm": 14, "700 to 1350 nm": 4.5}, "mean_interband_ε2_from_800_to_2500_nm": 10}, "structure": {"cell": {"a": 6.597, "b": 9.349, "c": 9.351}, "sites": [["Ta", "2a", 0, 0, 0], ["Ta", "4c", 0.2501, 0, 0.2506], ["Nb", "2a", 0, 0, 0.5009], ["Nb", "2b", 0.5, 0, -0.0001], ["Nb", "2b", 0.5, 0, 0.501], ["Nb", "4c", 0.2503, 0, 0.7501], ["Nb", "4d", 0, 0.2495, 0.7504], ["Nb", "4e", 0.5, 0.2495, 0.7504], ["Nb", "8f", 0.2503, 0.2498, 0.5004]], "relaxed_in": "r²SCAN", "starting_structure": "a calculated one from the Alexandria database"}, "ground_state": {"method": "r²SCAN", "program": "dft", "energy_above_hull_meV_per_atom": 0, "magnetic_order": "none"}, "notes_on_the_results": {"notes": ["The mean ε₁ first rises through zero at 2.07 eV, but with an ε₂ of 16 that is too damped to count as a plasmon. The lowest zero that is sharp, or has little loss, is the plasmon at 10.31 eV.", "Up to 8 eV, the mean ε₂ of the transitions between bands has local peaks of 21 at 2.8 eV and 25 at 4.8 eV. It is already over 1 at 0.3 eV, the lowest energy that is looked at, so no onset is given. A clear window, in which it stays under 1 just above the plasmon, is looked for only where the plasmon lies under 5 eV.", "Between 0.5 and 5 eV, a small sphere of it in water absorbs with its most prominent peak at 4.12 eV, where its cross-section for each volume is 28 μm² per μm³ and ε is 1.6 + 14i. The sphere's plasmon needs ε₁ near −3.5 and a small ε₂."]}, "run_times": {"this_property": ["r²SCAN single point with independent-particle optics (16 atoms, 200 k-points, 100-point k-mesh for the optics, 277 bands, k·p interpolation between the k-points): 5.5 min on 4 vCPUs (AMD EPYC)."]}}